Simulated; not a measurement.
{"formula": "Li2Pd5Sn", "space_group": "I4/mmm", "property": "relaxed structure and formation energy", "method": {"name": "r²SCAN", "program": "dft", "known_error": "On alloys and other crystals with few anions or none in our tests, it missed measured formation enthalpies by 0.05 eV per atom and volumes by 1.5% on average. Its competing phases and elements may have used any of our builds. Put on one zero, their energies agreed within 0.13 meV per atom in nine of ten, but about one magnetic run in fifty ended in another state."}, "notes": ["A learned potential took the relaxation's first steps, and DFT finished it. No distortion of lower symmetry was looked for, except any that an order of spins or orbitals brings, so the crystal may be unstable against one.", "The values with spin–orbit coupling rest on a further run, with no atom moved. All the others leave it out.", "The hull is built from a list of measured and predicted phases of these elements, in the same method. Most of those were relaxed by a learned potential and then loosely by DFT, which in a few left the potential's cell as it was.", "In our tests the cohesive energies of 22 transition metals missed by 0.4 eV per atom on average, and a compound carries its elements' errors in proportion.", "The states at the Fermi level are averaged over about 0.1 eV.", "A label such as Pd1 counts that element's sites, in the structure's order.", "The formation energy is relative to bcc Li, fcc Pd (ferromagnetic in r²SCAN, unlike the real metal; the moments lower that metal by about 10 meV per Pd atom) and grey Sn.", "r²SCAN puts grey tin, the reference for Sn, about 0.1 eV per atom too far below white tin, the metal (against the real difference in Mehl et al., arXiv:2010.07168). So a metal's formation energy can be about 0.1 eV too high for each Sn atom, as our fit to measured intermetallics also finds, with a wide scatter. That changes its energy above the hull only where elemental Sn is a competing phase."], "values": {"formation_energy_eV_per_atom": -0.473, "energy_above_hull_meV_per_atom": 25, "cohesive_energy_eV_per_atom": 3.84, "band_gap_eV": 0.0, "states_at_fermi_level_per_eV_per_atom": 0.32, "unenhanced_sommerfeld_coefficient_mJ_per_K2_per_mol_of_atoms": 0.76, "density_g_per_cm3": 9.18, "volume_Å3_per_atom": 15.03, "magnetic_order": "none", "formation_energy_with_spin_orbit_eV_per_atom": -0.468, "band_gap_with_spin_orbit_eV": 0.0, "states_at_fermi_level_with_spin_orbit_per_eV_per_atom": 0.32, "dimensions_of_bonding": 3, "is_polar": false, "nearest_neighbours_Å": {"Li–Pd": 2.7, "Pd–Pd": 2.7, "Pd–Sn": 2.7}, "neighbours": {"Li": "10 Pd (8 at 2.70 and 2 at 3.18 Å), 2 Li at 2.97 Å and 2 Sn at 3.18 Å", "Pd1": "8 Pd at 2.70 Å, 2 Sn at 2.97 Å and 4 Li at 3.18 Å", "Pd2": "8 Pd (2 at 2.70, 2 at 2.97 and 4 at 3.18 Å), 4 Li at 2.70 Å and 2 Sn at 2.70 Å", "Sn": "10 Pd (8 at 2.70 and 2 at 2.97 Å) and 4 Li at 3.18 Å"}, "lowest_mixture_of_other_formulas": [{"formula": "LiPd6Sn2", "space_group": "P4_2/mnm", "share_of_atoms": 0.474, "formation_energy_eV_per_atom": -0.553, "structure_is_by_analogy": true}, {"formula": "Li3Pd5", "space_group": "R-3m", "share_of_atoms": 0.368, "formation_energy_eV_per_atom": -0.371, "structure_is_by_analogy": true}, {"formula": "Li3Pd4Sn", "space_group": "I4/mmm", "share_of_atoms": 0.158, "formation_energy_eV_per_atom": -0.547, "structure_is_from": "Alexandria"}], "energy_above_that_mixture_meV_per_atom": 12}, "structure": {"cell": {"a": 6.362, "c": 5.94}, "sites": [["Li", "4c", 0, 0.5, 0], ["Pd", "2a", 0, 0, 0], ["Pd", "8f", 0.25, 0.25, 0.25], ["Sn", "2b", 0, 0, 0.5]], "relaxed_in": "r²SCAN", "before_relaxation": {"source": "a calculated one from the Alexandria database", "space_group": "I4/mmm", "cell": {"a": 6.447, "c": 5.947}, "sites": [["Li", "4c", 0, 0.5, 0], ["Pd", "2a", 0, 0, 0], ["Pd", "8f", 0.25, 0.25, 0.25], ["Sn", "2b", 0, 0, 0.5]]}}, "notes_on_the_results": {"notes": ["The crystal lies 25 meV per atom above another structure of this formula, one built by analogy with a form of Li₂Pd₅Si, in space group Pbam. That structure has a formation energy of −0.498 eV per atom and 14.9 Å³ per atom, and is listed with 16 atoms in its primitive cell. On its own mesh of k-points, that structure's gap is zero in r²SCAN.", "The relaxed crystal is itself among the listed phases, one from Alexandria.", "No lower state came from starting with parallel or opposed spins."]}, "run_times": {"relaxation_and_ground_state": ["The learned potential PET-MAD, first guess at the structure, which DFT may not use (8 atoms): 9 s on 4 vCPUs (AMD EPYC).", "r²SCAN single point, 7 runs: from 5 s (8 atoms, 72 k-points, spin-polarised) to 17 s (16 atoms, 128 k-points, spin-polarised, light settings) on 4 vCPUs (Intel Xeon), summing to 64 s.", "r²SCAN single point, 2 runs (16 atoms, 128 k-points, spin-polarised, light settings): 5 to 10 s each on 16 vCPUs.", "r²SCAN relaxation (8 atoms, 7×7×7 k-mesh, 6 steps): 10 s on 4 vCPUs (Intel Xeon).", "r²SCAN single point with band energies (8 atoms, 360 k-points, bands at 163 k-points): 14 s on 4 vCPUs (Intel Xeon).", "r²SCAN single point with density of states (8 atoms, 192 k-points, 1,536-point k-mesh for the density of states): 25 s on 4 vCPUs (Intel Xeon).", "r²SCAN+SOC single point with density of states (8 atoms, 192 k-points, 1,536-point k-mesh for the density of states): 8 s on 16 vCPUs (AMD EPYC).", "Together these used 14 vCPU-minutes."]}}